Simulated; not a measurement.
{"material": "amorphous SiO₂/largely crystalline HfO₂ with an oxide layer of 75% Pm and 25% Eu", "family": "dipole layers between amorphous silica and largely crystalline hafnia", "design": {"dopant": "Eu", "codopant": "Pm", "share": 75}, "added_cations_1e14_per_cm2": {"Eu": 1.81, "Pm": 5.44}, "method": "Learned potentials made this structure. NEP89 quenched the two films, and PET-MAD relaxed them, and then, with every mass set to 25 u, melted the middle of the stack at 5000 K, held it at 3200 K for 4.5 ps, cooled it to 1400 K in 9 ps and then to 100 K, and relaxed it. r²SCAN in VASP at 420 eV (PAW, Γ point, dipole correction) then relaxed it for up to 12 steps, towards 0.12 eV/Å. Atoms tagged 0 stayed where the potentials put them, and those tagged 2 moved as one body. A threshold shift is the vacuum step of a blank, which is the same stack with a layer of HfO₂, less this stack's. The learned potential is poor for open 4f shells, so it melted Y in place of Eu, and only the DFT relaxation tells the two apart. There Eu is trivalent, with its 4f electrons held in the core, so their levels are left out of the gap. The learned potential is poor for open 4f shells, so it melted La in place of Pm, and only the DFT relaxation tells the two apart. There Pm is trivalent, with its 4f electrons held in the core, so their levels are left out of the gap. Our DFT code has no PAW file of Eu, Gd or Yb with 4f in the core, so VASP calculated these cells. The undoped ones are our DFT code's.", "check_against_measurements": "This method missed its check: for six elements, differences between mean shifts were 0.32 V off, where 0.25 was allowed and predicting no change gives 0.44. That supports a large change's direction, and not its size. The other quantities are unchecked. No measured shift was compared for Eu. No measured shift was compared for Pm.", "limits": "There is no silicon channel, gate metal or fixed charge, and the layer was put at the interface by hand. The potentials have no explicit long-range electrostatics. PET-MAD's energies favour large dipoles more than r²SCAN's do, so it probably exaggerates differences between layers. The slab's free faces can set its gap. The melt's height is fixed by an assumed volume for each oxide, which the added thickness mostly repeats.", "note": "This is one small glass. Its step scatters from glass to glass by 0.6 to 1.2 V, depending on the layer, so only the mean of many is a prediction. A state's shares are of its weight inside VASP's PAW spheres, and another division would give other shares.", "caution": "Some of these results are doubtful; see the notes after them.", "zero_of_the_shifts": "The blank only adds HfO₂ to HfO₂, which should shift nothing, yet its vacuum step lies 0.26 ± 0.05 V from that of the stack with no layer, for an unknown cause. So the zero of these shifts is unsure by about that much, and those from the blank were mostly more negative than the measured ones.", "threshold_shift_of_all_cells_V": {"mean": -0.5, "standard_error": 0.063, "cells": 128, "mean_from_the_stack_with_no_layer": -0.236}, "r2SCAN": {"vacuum_step_hafnia_less_silica_eV": -2.578, "slab_gap_eV": 3.268, "highest_filled_state_shares": {"Si": 0.0, "O": 0.9, "Hf": 0.0, "Pm": 0.03, "Eu": 0.06}, "lowest_empty_state_shares": {"Si": 0.01, "O": 0.16, "Hf": 0.77, "Pm": 0.06, "Eu": 0.0}, "threshold_shift_V": 0.885, "largest_force_left_eV_per_angstrom": 0.103, "dopants": {"Eu": {"effective_coordination_number": 5.44, "oxygen_bond_angstrom": 2.281, "share_of_its_oxygens_on_Si": 0.62, "share_of_its_oxygens_on_Hf": 0.62}, "Pm": {"effective_coordination_number": 5.04, "oxygen_bond_angstrom": 2.365, "share_of_its_oxygens_on_Si": 0.64, "share_of_its_oxygens_on_Hf": 0.46}}, "Si_O_Si_bridges": 37, "oxygens_on_one_Si": 22, "O_O_bonds": 0}, "structure_from_the_learned_potentials": {"cell_angstrom": [10.5, 10.5, 29.0], "elements": "Si O O O O O Si O O O O O Si Si O Si O O O Si O O O Si O Si Si Si O O Si Si O Si Si Si O O O Si Si O Si O O Si O O O O O Si O Si O O O O Si O Si O Si O O O O O O O O O O O O O O O Hf Hf O O O O O Hf Hf Hf Hf O O O O O O O Hf O Hf Hf O Hf O Hf Hf O O O O O Hf O O O O O O Hf O O O Hf O O Hf Hf O Hf O O Hf O Hf Hf O Hf O O O O O O Hf Hf O O O O Pm O O O O O O Pm O O Pm Eu Eu Pm Pm Pm", "tags": "11011111001111111000010010000111011000100000100000101010101000101110011111122212122121211121221121222221222111211212211212111112221221221112221111111111111111111111", "positions_angstrom": [[8.764, 9.86, 14.838], [5.484, 7.625, 11.574], [5.498, 1.942, 7.576], [0.58, 2.709, 15.114], [10.327, 1.97, 9.98], [3.543, 7.787, 9.706], [2.44, 6.686, 9.233], [4.035, 0.134, 14.337], [8.62, 5.064, 6.476], [3.021, 6.167, 7.782], [9.771, 8.614, 15.189], [9.814, 4.458, 10.829], [4.847, 8.43, 10.305], [9.997, 2.902, 11.306], [4.37, 9.813, 11.067], [7.551, 4.502, 15.101], [3.666, 7.434, 13.54], [2.45, 4.68, 5.573], [6.457, 4.384, 7.805], [3.416, 8.642, 6.037], [3.221, 0.674, 7.216], [8.428, 5.852, 8.894], [1.993, 8.897, 6.833], [6.089, 3.212, 6.754], [0.829, 3.022, 12.392], [8.752, 9.887, 7.098], [2.376, 6.126, 6.268], [6.188, 8.374, 7.588], [5.011, 3.895, 5.75], [3.978, 1.531, 9.678], [5.04, 6.728, 12.9], [4.656, 0.929, 11.01], [9.232, 0.253, 5.799], [8.436, 5.341, 10.435], [1.181, 2.068, 13.712], [0.744, 7.982, 7.36], [3.233, 3.182, 7.569], [9.786, 8.64, 7.271], [1.074, 7.526, 8.888], [7.53, 5.58, 7.592], [8.826, 3.444, 6.378], [0.48, 1.343, 7.416], [0.002, 1.269, 5.857], [3.533, 9.895, 5.007], [6.182, 7.232, 13.969], [3.462, 3.5, 5.97], [7.404, 2.807, 5.906], [4.726, 8.61, 6.97], [8.807, 0.345, 8.418], [3.287, 2.171, 5.063], [8.366, 9.604, 13.296], [3.953, 1.818, 8.118], [4.89, 8.894, 16.306], [2.821, 0.724, 5.61], [8.798, 2.333, 12.167], [9.991, 2.781, 5.45], [3.879, 1.712, 12.209], [9.069, 2.975, 7.92], [8.221, 6.258, 17.21], [6.768, 6.92, 7.17], [9.789, 1.638, 8.477], [0.836, 6.633, 6.43], [4.12, 1.694, 13.83], [7.237, 9.408, 6.924], [6.189, 1.048, 11.425], [7.265, 9.866, 15.542], [8.5, 6.676, 11.324], [3.229, 7.18, 5.356], [1.272, 0.677, 5.096], [7.17, 4.395, 10.679], [4.671, 5.194, 12.71], [6.01, 8.621, 9.198], [3.606, 5.363, 20.415], [9.392, 7.14, 17.858], [0.005, 0.984, 18.191], [10.102, 5.272, 23.944], [2.044, 5.278, 23.983], [7.612, 3.53, 22.175], [6.688, 9.209, 17.455], [0.896, 0.023, 23.564], [1.181, 6.351, 19.458], [10.139, 3.522, 21.987], [2.046, 8.772, 23.983], [9.081, 5.208, 20.282], [4.846, 5.284, 23.925], [9.477, 0.079, 19.673], [3.477, 8.777, 22.449], [7.697, 3.697, 19.423], [9.878, 7.178, 19.828], [1.87, 10.459, 15.966], [4.848, 1.784, 23.927], [4.078, 2.072, 16.483], [10.138, 7.024, 21.987], [4.887, 7.029, 21.966], [0.533, 8.93, 19.256], [7.957, 2.256, 17.818], [8.73, 5.28, 22.471], [8.481, 5.768, 15.661], [8.729, 1.78, 22.471], [0.897, 7.025, 23.566], [7.615, 7.032, 22.176], [6.137, 0.032, 23.559], [4.846, 8.782, 23.923], [4.597, 10.34, 19.722], [0.898, 3.524, 23.566], [2.358, 0.024, 22.165], [4.886, 3.527, 21.97], [1.933, 7.961, 16.866], [8.053, 2.993, 15.487], [5.988, 8.756, 19.397], [6.139, 3.531, 23.558], [6.194, 5.096, 19.972], [3.645, 8.587, 20.376], [7.286, 5.282, 23.988], [3.885, 1.733, 20.3], [2.361, 3.527, 22.168], [10.102, 8.78, 23.943], [2.322, 3.342, 16.41], [3.12, 9.995, 18.427], [2.048, 1.774, 23.983], [5.84, 3.154, 18.494], [6.139, 7.032, 23.555], [4.085, 6.838, 18.313], [1.103, 0.541, 13.325], [2.358, 7.907, 18.75], [5.215, 6.874, 19.927], [9.553, 0.565, 15.565], [3.478, 1.777, 22.451], [7.289, 1.783, 23.993], [7.611, 0.034, 22.177], [4.418, 3.642, 19.766], [7.286, 8.783, 23.989], [3.477, 5.279, 22.451], [6.205, 2.49, 16.62], [2.358, 7.027, 22.164], [8.729, 8.783, 22.47], [8.765, 8.758, 20.427], [5.607, 2.188, 14.258], [8.694, 1.899, 20.308], [4.885, 0.03, 21.97], [10.106, 1.774, 23.939], [10.137, 0.02, 21.984], [9.668, 2.221, 16.7], [3.731, 0.023, 16.545], [8.152, 4.825, 17.92], [2.283, 5.638, 10.414], [2.76, 2.56, 14.218], [0.797, 6.984, 13.231], [1.765, 8.944, 13.99], [7.615, 4.76, 13.548], [2.823, 4.989, 15.654], [0.488, 3.58, 17.482], [6.842, 7.128, 17.252], [8.471, 9.853, 18.094], [2.921, 3.656, 18.423], [0.949, 4.067, 19.702], [6.107, 4.45, 15.922], [5.582, 0.431, 17.899], [2.199, 5.292, 12.597], [0.212, 9.455, 17.028], [6.822, 3.107, 12.255], [8.941, 6.942, 13.393], [4.519, 6.552, 15.99], [6.077, 9.607, 13.325]]}, "structure_after_r2SCAN": {"cell_angstrom": [10.5, 10.5, 29.0], "elements": "Si O O O O O Si O O O O O Si Si O Si O O O Si O O O Si O Si Si Si O O Si Si O Si Si Si O O O Si Si O Si O O Si O O O O O Si O Si O O O O Si O Si O Si O O O O O O O O O O O O O O O Hf Hf O O O O O Hf Hf Hf Hf O O O O O O O Hf O Hf Hf O Hf O Hf Hf O O O O O Hf O O O O O O Hf O O O Hf O O Hf Hf O Hf O O Hf O Hf Hf O Hf O O O O O O Hf Hf O O O O Pm O O O O O O Pm O O Pm Eu Eu Pm Pm Pm", "tags": "11011111001111111000010010000111011000100000100000101010101000101110011111122212122121211121221121222221222111211212211212111112221221221112221111111111111111111111", "positions_angstrom": [[8.554, 9.837, 14.645], [5.375, 7.599, 11.616], [5.498, 1.942, 7.576], [0.42, 2.635, 15.036], [10.321, 1.973, 9.979], [3.502, 7.75, 9.728], [2.406, 6.664, 9.223], [3.984, 0.156, 14.269], [8.62, 5.064, 6.476], [3.021, 6.167, 7.782], [9.704, 8.687, 14.916], [9.809, 4.477, 10.831], [4.801, 8.406, 10.303], [9.985, 2.916, 11.278], [4.29, 9.775, 11.08], [7.334, 4.671, 14.97], [3.418, 7.484, 13.473], [2.45, 4.68, 5.573], [6.457, 4.384, 7.805], [3.416, 8.642, 6.037], [3.221, 0.674, 7.216], [8.452, 5.848, 8.873], [1.993, 8.897, 6.833], [6.089, 3.212, 6.754], [0.811, 3.03, 12.355], [8.752, 9.887, 7.098], [2.376, 6.126, 6.268], [6.188, 8.374, 7.588], [5.011, 3.895, 5.75], [4.023, 1.501, 9.674], [4.773, 6.693, 12.879], [4.613, 0.883, 11.036], [9.232, 0.253, 5.799], [8.425, 5.347, 10.41], [1.075, 2.002, 13.646], [0.744, 7.982, 7.36], [3.233, 3.182, 7.569], [9.786, 8.64, 7.271], [1.056, 7.526, 8.888], [7.53, 5.58, 7.592], [8.826, 3.444, 6.378], [0.48, 1.343, 7.416], [0.002, 1.269, 5.857], [3.533, 9.895, 5.007], [5.862, 7.135, 14.031], [3.462, 3.5, 5.97], [7.404, 2.807, 5.906], [4.726, 8.61, 6.97], [8.807, 0.345, 8.418], [3.287, 2.171, 5.063], [8.07, 9.489, 13.143], [3.953, 1.818, 8.118], [4.673, 8.875, 16.186], [2.821, 0.724, 5.61], [8.81, 2.342, 12.177], [9.991, 2.781, 5.45], [3.822, 1.751, 12.173], [9.069, 2.975, 7.92], [7.963, 6.307, 17.123], [6.768, 6.92, 7.17], [9.789, 1.638, 8.477], [0.836, 6.633, 6.43], [4.012, 1.722, 13.792], [7.237, 9.408, 6.924], [6.119, 0.924, 11.563], [7.097, 9.654, 15.422], [8.433, 6.688, 11.281], [3.229, 7.18, 5.356], [1.272, 0.677, 5.096], [7.181, 4.351, 10.609], [4.343, 5.183, 12.673], [5.976, 8.59, 9.211], [3.412, 5.36, 20.253], [9.145, 7.2, 17.732], [-0.252, 1.002, 18.028], [9.894, 5.262, 23.762], [1.836, 5.267, 23.802], [7.404, 3.519, 21.994], [6.44, 9.208, 17.349], [0.688, 0.012, 23.382], [0.968, 6.324, 19.271], [9.931, 3.511, 21.805], [1.838, 8.761, 23.802], [8.888, 5.209, 20.106], [4.638, 5.273, 23.743], [9.239, 0.083, 19.506], [3.269, 8.766, 22.267], [7.464, 3.711, 19.247], [9.695, 7.188, 19.676], [1.714, 10.425, 15.785], [4.64, 1.773, 23.745], [3.85, 2.082, 16.43], [9.93, 7.013, 21.806], [4.679, 7.018, 21.785], [0.338, 8.899, 19.118], [7.682, 2.278, 17.634], [8.522, 5.269, 22.29], [8.227, 5.952, 15.543], [8.521, 1.769, 22.289], [0.689, 7.014, 23.384], [7.407, 7.021, 21.994], [5.929, 0.021, 23.377], [4.638, 8.771, 23.741], [4.342, 10.315, 19.562], [0.69, 3.513, 23.384], [2.15, 0.013, 21.984], [4.678, 3.516, 21.789], [1.747, 7.923, 16.688], [7.864, 3.174, 15.361], [5.742, 8.756, 19.295], [5.931, 3.52, 23.376], [6.005, 5.105, 19.832], [3.402, 8.548, 20.21], [7.078, 5.271, 23.806], [3.678, 1.713, 20.15], [2.153, 3.516, 21.987], [9.894, 8.77, 23.761], [2.104, 3.334, 16.325], [2.878, 9.956, 18.266], [1.84, 1.763, 23.801], [5.591, 3.218, 18.333], [5.931, 7.021, 23.374], [3.864, 6.808, 18.15], [0.992, 0.485, 13.215], [2.158, 7.876, 18.57], [5.012, 6.861, 19.747], [9.21, 0.613, 15.388], [3.27, 1.766, 22.27], [7.081, 1.772, 23.812], [7.403, 0.023, 21.995], [4.175, 3.621, 19.616], [7.078, 8.772, 23.807], [3.269, 5.268, 22.269], [5.961, 2.636, 16.438], [2.15, 7.016, 21.982], [8.521, 8.772, 22.288], [8.571, 8.749, 20.27], [5.445, 2.286, 14.32], [8.46, 1.891, 20.142], [4.677, 0.019, 21.788], [9.898, 1.763, 23.758], [9.929, 0.01, 21.802], [9.411, 2.259, 16.54], [3.544, 0.021, 16.418], [7.935, 4.836, 17.755], [2.196, 5.62, 10.397], [2.621, 2.52, 14.183], [0.58, 6.913, 13.179], [1.541, 8.869, 13.907], [7.47, 4.906, 13.416], [2.653, 4.972, 15.621], [0.214, 3.593, 17.373], [6.552, 7.111, 17.277], [8.213, 9.871, 17.975], [2.631, 3.611, 18.346], [0.694, 4.117, 19.511], [5.881, 4.608, 15.784], [5.337, 0.39, 17.807], [1.971, 5.269, 12.505], [0.011, 9.471, 16.879], [6.79, 3.064, 12.22], [8.814, 6.993, 13.315], [4.297, 6.575, 15.894], [5.816, 9.43, 13.359]]}, "notes_on_the_results": {"known_limit": "Where our DFT code holds a lanthanide's 4f shell in the core, it uses pslibrary's PAW files with an added f projector. That projector was set by agreement with VASP, so a repeat in VASP isn't wholly independent. "}, "run_times": ["melt and quench of 2 cells with the learned potential PET-MAD, 64 runs (164 atoms): 1,916 to 7,999 s each on 4 vCPUs (AMD EPYC, Intel Xeon).", "r²SCAN relaxation in VASP, 128 runs (164 atoms): 861 to 7,116 s each on 16 vCPUs (AMD EPYC, Intel Xeon).", "HSE06 single point in VASP, 4 runs (164 atoms): 1,146 to 2,007 s each on 16 vCPUs (AMD EPYC)."]}